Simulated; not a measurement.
{"material": "amorphous SiO₂/largely crystalline HfO₂ with an oxide layer of 50% Ge and 50% Rb, at 3.6×10¹⁴ cations/cm²", "family": "thinner and thicker dipole layers between amorphous silica and largely crystalline hafnia", "design": {"dopant": "Rb", "codopant": "Ge", "share": 50, "cations": 4}, "added_cations_1e14_per_cm2": {"Ge": 1.81, "Rb": 1.81}, "method": "Learned potentials made this structure. NEP89 quenched the two films, and PET-MAD relaxed them, and then, with every mass set to 25 u, melted the middle of the stack at 5000 K, held it at 3200 K for 4.5 ps, cooled it to 1400 K in 9 ps and then to 100 K, and relaxed it. r²SCAN at 500 eV (PAW, Γ point, dipole correction) then relaxed it for up to 12 steps, towards 0.12 eV/Å. Atoms tagged 0 stayed where the potentials put them, and those tagged 2 moved as one body. The undoped stacks' and crystalline oxides' values were calculated beforehand in the DFT code, with the same PAW files. A threshold shift is the vacuum step of a blank, which is the same stack with a layer of HfO₂, less this stack's. The blank's layer has as many cations as this one. What HSE06 adds to the blank is taken from a blank with eight. No cell was tested for whether bonds still join the silica to the hafnia.", "check_against_measurements": "At this dose the method failed its check. With La, Al and Y, mean shifts from the blank were 0.165 V off, where predicting no shift gives 0.166, though the three came out in the measured order. From the stack with no layer, which wasn't the check's zero, they were 0.05 V off. The measured values were interpolated or scaled from other doses, and the other elements and quantities are unchecked at this one. No measured shift was compared for Ge. No measured shift was compared for Rb.", "limits": "There is no silicon channel, gate metal or fixed charge, and the layer was put at the interface by hand. The potentials have no explicit long-range electrostatics. PET-MAD's energies favour large dipoles more than r²SCAN's do, so it probably exaggerates differences between layers. The slab's free faces can set its gap. The melt's height is fixed by an assumed volume for each oxide, which the added thickness mostly repeats.", "note": "This is one small glass. Its step scatters from glass to glass by 0.6 to 1.2 V, depending on the layer, so only the mean of many is a prediction. A state's shares are as the DFT code divides it among the atoms, and another division would give other shares.", "zero_of_the_shifts": "The blank only adds HfO₂ to HfO₂, which should shift nothing, yet its vacuum step lies 0.21 ± 0.05 V from that of the stack with no layer, for an unknown cause. So the zero of these shifts is unsure by about that much, and those from the blank were mostly more negative than the measured ones.", "threshold_shift_of_all_cells_V": {"mean": -0.811, "standard_error": 0.086, "cells": 125, "mean_from_the_stack_with_no_layer": -0.596}, "r2SCAN": {"vacuum_step_hafnia_less_silica_eV": -0.533, "slab_gap_eV": 3.694, "highest_filled_state_shares": {"Si": 0.0, "O": 0.95, "Hf": 0.05, "Ge": 0.0, "Rb": 0.0}, "lowest_empty_state_shares": {"Si": 0.02, "O": 0.51, "Hf": 0.27, "Ge": 0.18, "Rb": 0.02}, "threshold_shift_V": -0.999, "largest_force_left_eV_per_angstrom": 0.089, "dopants": {"Ge": {"effective_coordination_number": 4.38, "oxygen_bond_angstrom": 1.816, "share_of_its_oxygens_on_Si": 0.11, "share_of_its_oxygens_on_Hf": 0.89}, "Rb": {"effective_coordination_number": 6.26, "oxygen_bond_angstrom": 2.954, "share_of_its_oxygens_on_Si": 0.38, "share_of_its_oxygens_on_Hf": 0.62}}, "Si_O_Si_bridges": 47, "oxygens_on_one_Si": 2, "O_O_bonds": 0}, "structure_from_the_learned_potentials": {"cell_angstrom": [10.5, 10.5, 28.0], "elements": "Si O O Si O O O O O O O O O O Si O O O O Si O Si O Si O O O Si O O Si O Si Si O O O O O Si O O Si Si Si Si Si O O O O O O Si Si O O O Si Si Si Si O O O O O O Si Si O O O O Hf O O Hf Hf O O Hf O O O O O Hf Hf O O Hf Hf O O Hf O O O O O Hf O O O Hf Hf Hf O O Hf O O O Hf O O O O O O O O Hf O Hf Hf Hf Hf O O O O O O O O Hf Hf Hf Hf O O O Ge Ge O O O O Rb O Rb", "tags": "100111110011010010000000101011011001100100010100000110010011110011111001221221222221111112221121211121212221121212221122112211212111221212221111111111111", "positions_angstrom": [[5.494, 5.28, 9.957], [6.033, 1.217, 6.35], [3.886, 8.082, 8.666], [3.292, 4.29, 11.735], [1.396, 1.08, 12.06], [0.606, 6.593, 11.877], [10.308, 0.279, 9.911], [6.892, 4.603, 10.501], [4.447, 2.524, 8.077], [1.002, 2.716, 5.314], [3.46, 2.81, 12.418], [7.748, 2.283, 11.436], [8.086, 0.843, 8.036], [1.374, 7.887, 9.722], [3.244, 1.565, 8.607], [6.092, 9.52, 7.882], [1.69, 4.31, 11.396], [9.304, 9.105, 8.085], [6.905, 5.936, 6.079], [1.547, 9.244, 5.917], [5.449, 5.414, 8.329], [9.769, 4.477, 8.546], [0.288, 3.91, 7.446], [2.596, 6.413, 6.04], [6.651, 0.272, 12.717], [10.462, 9.365, 5.638], [7.864, 10.273, 10.349], [6.982, 0.121, 7.053], [3.896, 5.339, 12.761], [4.18, 4.417, 10.366], [2.14, 1.703, 5.928], [9.394, 4.448, 11.693], [4.685, 8.014, 11.372], [4.805, 9.402, 8.853], [7.857, 9.764, 5.984], [8.934, 3.357, 9.363], [3.076, 7.846, 11.629], [8.753, 5.523, 7.856], [1.642, 5.239, 5.442], [2.969, 1.434, 11.768], [5.622, 3.816, 6.178], [9.032, 7.354, 6.021], [8.516, 5.862, 6.292], [7.854, 0.685, 11.72], [4.952, 2.414, 6.526], [0.194, 0.125, 11.511], [9.152, 8.893, 6.45], [4.192, 6.049, 6.021], [2.104, 0.169, 5.376], [2.278, 7.878, 5.335], [9.487, 4.816, 5.431], [2.96, 1.694, 10.172], [0.744, 9.149, 11.916], [5.515, 5.344, 6.693], [2.284, 7.912, 8.418], [5.106, 9.302, 10.43], [2.138, 6.531, 7.595], [2.01, 1.713, 7.564], [8.925, 10.37, 9.083], [1.485, 7.839, 11.32], [0.323, 5.138, 11.194], [8.208, 3.691, 10.788], [3.814, 0.082, 8.444], [1.738, 9.137, 7.521], [0.126, 5.334, 9.61], [9.338, 0.405, 12.374], [5.412, 6.725, 10.724], [3.923, 0.301, 12.462], [5.235, 10.126, 13.23], [0.465, 4.179, 5.856], [3.65, 2.209, 5.579], [5.288, 8.536, 12.792], [7.261, 10.109, 22.62], [2.013, 3.098, 22.637], [7.44, 8.443, 18.522], [2.013, 10.102, 22.625], [4.456, 6.595, 22.686], [2.442, 8.492, 18.602], [5.885, 3.098, 21.146], [9.7, 3.102, 22.683], [7.26, 3.105, 22.614], [0.64, 10.103, 21.154], [9.702, 6.605, 22.677], [1.792, 4.903, 14.314], [9.911, 6.295, 15.31], [1.018, 1.18, 17.062], [5.016, 6.515, 15.218], [3.792, 5.045, 14.755], [7.269, 4.837, 18.588], [2.013, 6.605, 22.636], [4.456, 3.093, 22.681], [0.642, 3.104, 21.163], [2.235, 4.963, 18.477], [6.142, 2.93, 18.978], [10.025, 4.852, 20.868], [4.971, 2.79, 17.086], [2.049, 8.35, 20.674], [0.907, 10.11, 19.088], [6.233, 10.095, 19.043], [5.877, 4.792, 17.194], [7.297, 8.352, 20.669], [10.204, 6.893, 17.247], [10.024, 8.354, 20.862], [0.869, 6.604, 18.963], [2.052, 4.855, 20.681], [8.555, 8.353, 22.251], [3.305, 1.345, 22.259], [7.468, 1.236, 18.547], [3.197, 5.45, 16.722], [7.299, 4.86, 20.665], [2.434, 1.272, 18.573], [4.456, 10.095, 22.684], [8.559, 6.374, 18.267], [9.702, 10.103, 22.677], [8.552, 1.353, 22.248], [7.296, 1.353, 20.662], [3.808, 0.951, 16.942], [6.139, 6.743, 18.943], [10.024, 1.356, 20.864], [4.769, 1.346, 20.862], [3.788, 8.665, 16.96], [3.434, 6.688, 18.794], [4.774, 4.849, 20.871], [3.304, 8.345, 22.259], [6.225, 1.087, 16.919], [4.816, 6.778, 17.191], [8.552, 4.852, 22.251], [10.128, 10.087, 17.561], [5.886, 10.099, 21.151], [0.919, 3.087, 18.981], [3.386, 3.159, 18.304], [8.971, 1.18, 17.063], [2.049, 1.358, 20.674], [4.772, 8.346, 20.868], [10.028, 3.325, 15.321], [7.262, 6.604, 22.63], [8.575, 3.328, 18.301], [0.643, 6.603, 21.159], [5.891, 6.599, 21.156], [3.308, 4.846, 22.264], [10.221, 2.804, 17.276], [8.713, 10.066, 18.985], [5.025, 10.178, 14.815], [3.396, 10.13, 19.095], [0.363, 4.835, 15.207], [5.025, 10.069, 16.664], [4.542, 3.318, 15.258], [6.216, 8.632, 16.893], [0.633, 4.85, 17.071], [8.941, 8.513, 16.989], [7.485, 7.543, 14.416], [0.998, 8.51, 17.056], [2.092, 10.334, 14.818]]}, "structure_after_r2SCAN": {"cell_angstrom": [10.5, 10.5, 28.0], "elements": "Si O O Si O O O O O O O O O O Si O O O O Si O Si O Si O O O Si O O Si O Si Si O O O O O Si O O Si Si Si Si Si O O O O O O Si Si O O O Si Si Si Si O O O O O O Si Si O O O O Hf O O Hf Hf O O Hf O O O O O Hf Hf O O Hf Hf O O Hf O O O O O Hf O O O Hf Hf Hf O O Hf O O O Hf O O O O O O O O Hf O Hf Hf Hf Hf O O O O O O O O Hf Hf Hf Hf O O O Ge Ge O O O O Rb O Rb", "tags": "100111110011010010000000101011011001100100010100000110010011110011111001221221222221111112221121211121212221121212221122112211212111221212221111111111111", "positions_angstrom": [[5.488, 5.294, 9.965], [6.033, 1.217, 6.35], [3.886, 8.082, 8.666], [3.273, 4.306, 11.739], [1.349, 1.116, 12.051], [0.592, 6.606, 11.859], [10.283, 0.301, 9.91], [6.89, 4.62, 10.496], [4.447, 2.524, 8.077], [1.002, 2.716, 5.314], [3.438, 2.824, 12.406], [7.725, 2.284, 11.404], [8.086, 0.843, 8.036], [1.365, 7.892, 9.712], [3.244, 1.565, 8.607], [6.092, 9.52, 7.882], [1.679, 4.315, 11.372], [9.304, 9.105, 8.085], [6.905, 5.936, 6.079], [1.547, 9.244, 5.917], [5.449, 5.414, 8.329], [9.769, 4.477, 8.546], [0.288, 3.91, 7.446], [2.596, 6.413, 6.04], [6.601, 0.3, 12.704], [10.462, 9.365, 5.638], [7.846, 10.265, 10.345], [6.982, 0.121, 7.053], [3.823, 5.381, 12.761], [4.181, 4.427, 10.379], [2.14, 1.703, 5.928], [9.386, 4.444, 11.676], [4.667, 8.035, 11.384], [4.805, 9.402, 8.853], [7.857, 9.764, 5.984], [8.927, 3.357, 9.351], [3.055, 7.875, 11.617], [8.753, 5.523, 7.856], [1.642, 5.239, 5.442], [2.925, 1.457, 11.761], [5.622, 3.816, 6.178], [9.032, 7.354, 6.021], [8.516, 5.862, 6.292], [7.817, 0.69, 11.713], [4.952, 2.414, 6.526], [0.16, 0.147, 11.512], [9.152, 8.893, 6.45], [4.192, 6.049, 6.021], [2.104, 0.169, 5.376], [2.278, 7.878, 5.335], [9.487, 4.816, 5.431], [2.924, 1.702, 10.16], [0.714, 9.167, 11.891], [5.515, 5.344, 6.693], [2.284, 7.912, 8.418], [5.111, 9.304, 10.425], [2.138, 6.531, 7.595], [2.01, 1.713, 7.564], [8.913, 10.369, 9.087], [1.464, 7.856, 11.311], [0.313, 5.143, 11.191], [8.2, 3.695, 10.776], [3.814, 0.082, 8.444], [1.738, 9.137, 7.521], [0.118, 5.337, 9.605], [9.299, 0.41, 12.37], [5.393, 6.739, 10.735], [3.869, 0.308, 12.431], [5.174, 10.173, 13.235], [0.465, 4.179, 5.856], [3.65, 2.209, 5.579], [5.245, 8.579, 12.804], [7.081, 10.271, 22.616], [1.833, 3.26, 22.633], [7.268, 8.595, 18.522], [1.833, 10.264, 22.621], [4.276, 6.757, 22.682], [2.269, 8.656, 18.607], [5.705, 3.26, 21.142], [9.52, 3.264, 22.679], [7.08, 3.267, 22.609], [0.46, 10.265, 21.149], [9.522, 6.767, 22.673], [1.636, 5.036, 14.294], [9.79, 6.477, 15.295], [0.84, 1.336, 17.034], [4.829, 6.678, 15.229], [3.632, 5.186, 14.772], [7.102, 4.995, 18.588], [1.833, 6.767, 22.632], [4.276, 3.254, 22.677], [0.462, 3.266, 21.158], [2.05, 5.109, 18.48], [5.97, 3.09, 18.965], [9.845, 5.014, 20.864], [4.798, 2.952, 17.096], [1.869, 8.512, 20.67], [0.729, 10.276, 19.078], [6.046, 10.255, 19.022], [5.71, 4.951, 17.193], [7.117, 8.514, 20.664], [10.04, 7.05, 17.246], [9.844, 8.516, 20.858], [0.685, 6.754, 18.955], [1.872, 5.017, 20.676], [8.375, 8.515, 22.246], [3.125, 1.507, 22.255], [7.291, 1.399, 18.545], [3.024, 5.582, 16.731], [7.119, 5.022, 20.66], [2.25, 1.426, 18.561], [4.276, 10.257, 22.68], [8.382, 6.522, 18.236], [9.522, 10.265, 22.672], [8.372, 1.515, 22.243], [7.116, 1.515, 20.658], [3.639, 1.094, 16.939], [5.966, 6.9, 18.938], [9.844, 1.518, 20.859], [4.589, 1.508, 20.858], [3.622, 8.83, 16.964], [3.254, 6.843, 18.794], [4.594, 5.011, 20.867], [3.125, 8.507, 22.255], [6.056, 1.251, 16.913], [4.635, 6.919, 17.207], [8.372, 5.014, 22.247], [9.947, 10.25, 17.56], [5.706, 10.26, 21.147], [0.735, 3.251, 18.962], [3.21, 3.309, 18.307], [8.788, 1.342, 17.077], [1.869, 1.519, 20.67], [4.592, 8.508, 20.864], [9.834, 3.504, 15.31], [7.082, 6.766, 22.626], [8.408, 3.497, 18.292], [0.463, 6.765, 21.155], [5.711, 6.761, 21.152], [3.128, 5.008, 22.26], [10.04, 2.958, 17.257], [8.532, 10.223, 18.984], [4.936, 10.277, 14.811], [3.212, 10.294, 19.098], [0.205, 4.994, 15.195], [4.876, 10.223, 16.677], [4.387, 3.467, 15.262], [6.053, 8.78, 16.901], [0.472, 5.005, 17.054], [8.771, 8.666, 16.998], [7.336, 7.629, 14.512], [0.829, 8.667, 17.055], [1.998, 10.258, 14.855]]}, "run_times": ["melt and quench of 2 cells with the learned potential PET-MAD, 64 runs (153 atoms): 1,929 to 5,661 s each on 4 vCPUs (AMD EPYC, Intel Xeon).", "r²SCAN relaxation, 128 runs (153 atoms): 96 to 841 s each on 16 vCPUs (AMD EPYC, Intel Xeon).", "HSE06 single point, 4 runs (153 atoms): 446 to 728 s each on 16 vCPUs (AMD EPYC, Intel Xeon)."]}